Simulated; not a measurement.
{"formula": "FePt2Cu3", "space_group": "Fddd", "property": "magnetocrystalline anisotropy and orbital moments", "method": {"name": "r²SCAN with spin–orbit coupling, in the projected form, by second variation, summed by tetrahedra", "program": "dft", "known_error": "On 20 ferromagnetic metals in our tests, given their measured structures and orders, it had the measured easy direction for 16 and the anisotropy constant within a factor of two for 10, but another order can reverse its sign. r²SCAN has no unique form for spins that can tilt. On 60 random magnets with small cells, in the DFT code but with smearing, older PAW data and coarser k-meshes, the spin–orbit part in its multicollinear form, which we trust less, differed from the projected form's by a median of 21%, and had the other sign for 6. In the projected form, second variation came within 10% of self-consistent runs for 56 of the 58 of those that had both."}, "notes": ["The anisotropy field is 2K/M, the magnetic hardness is √(K/μ₀M²), and the bound on the energy product is for a coercivity as large as that field.", "With so heavy an element, second variation can be a third off a self-consistent result.", "The anisotropy is for 0 K, and includes the dipolar energy. We haven't tested the orbital moments against measurements.", "An element's sites are numbered as they come in the structure.", "The remaining notes are on the crystal's structure and ground state.", "r²SCAN puts the magnetic metals Cr, Fe and Co too low in energy beside many of their compounds, so one that has been made can seem unstable, most of all where that element is among its competing phases.", "A non-collinear magnetic order, of which none was calculated, may be lower.", "r²SCAN can give a metal moments that are too large, or that the real one lacks, and can choose the wrong order."], "values": {"anisotropy_constant_MJ_per_m3": 0.82, "anisotropy_energy_meV_per_magnetic_atom": 0.4, "easy_axis": "c", "hard_axis": "a", "direction_is_clear_of_the_k_point_error": true, "anisotropy_field_T": 3.9, "magnetic_hardness_parameter": 1.94, "bound_on_the_energy_product_kJ_per_m3": 55, "spin_magnetisation_T": 0.52, "orbital_moments_μB": {"spins along c": {"Fe": 0.084, "Pt": 0.047, "Cu2": -0.007}, "spins along b": {"Fe": 0.075, "Pt": 0.04, "Cu2": -0.002}}}, "structure": {"origin_choice": 2, "cell": {"a": 5.276, "b": 7.551, "c": 15.705}, "sites": [["Fe", "8a", 0.125, 0.125, 0.125], ["Pt", "16g", 0.125, 0.125, 0.2972], ["Cu", "8b", 0.125, 0.125, 0.625], ["Cu", "16g", 0.125, 0.125, 0.4621]], "relaxed_in": "r²SCAN", "starting_structure": "a calculated one from the Alexandria database"}, "ground_state": {"method": "r²SCAN", "program": "dft", "energy_above_hull_meV_per_atom": 55, "magnetic_order": "ferromagnetic"}, "notes_on_the_results": {"notes": ["Spin–orbit coupling is added to the collinear state by second variation. In r²SCAN the spin moments within atomic spheres are Fe 3.29, Pt 0.18 μB.", "The easiest direction is c. Spins along b cost 0.40 meV per magnetic atom more, and along a, the hardest, 3.51. The barrier between the first two is K = 0.82 MJ/m³, to within about 0.11 from the k-points and how they are summed.", "In meV per magnetic atom, the energy along b less that along c is made of +0.338 from spin–orbit coupling in second variation with smearing, +0.061 from removing the smearing and +0.001 from the dipolar fields between the atoms (without a sample's shape). Half the change in each element's spin–orbit energy is Fe +0.205, Pt +0.122, Cu −0.061. That splits what two elements cause together equally between them, and would add up to the first part if second order were exact.", "Orbital moments are means over a site's atoms, projected on orthogonalised (Löwdin) atomic orbitals, in second variation, and positive where parallel to the atom's spin.", "The dipolar part is summed over the spin density of the run without spin–orbit coupling. It leaves out each atom's field on itself, taking an atom to be all the points that lie nearest to it.", "In its projected form, r²SCAN sees the spin density only along the direction that is being tested, so a tilt of the spins away from that direction has no exchange field.", "The finest k-mesh has 6,912 points. The directions' energies are summed on it by tetrahedra, which have no smearing but converge more slowly with the k-mesh. The density, the spin and orbital moments and the elements' shares have a Gaussian smearing of 0.1 eV. The PAW data and the cutoff, of 627 eV, are the defaults of the DFT code."]}, "run_times": {"this_property": ["r²SCAN single point (12 atoms, 256 k-points, spin-polarised): 28 s on 8 vCPUs (Intel Xeon).", "NumPy and SciPy, dipolar sum over the spin density: 5 s on 8 vCPUs (Intel Xeon).", "r²SCAN single point with force-theorem magnetic anisotropy, continued from the converged state, 3 runs (12 atoms, 256 k-points, spin-polarised): from 74 s to 9.6 min (6,912-point k-mesh for the non-self-consistent bands) on 8 vCPUs (Intel Xeon), summing to 15 min.", "Together these used 2.1 vCPU-hours."]}}